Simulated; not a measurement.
{"formula": "GdHO", "space_group": "F-43m", "property": "refractive index and optical absorption", "method": {"name": "r²SCAN by independent particles, moved to HSE06's gap, without excitons, local fields, phonons or spin–orbit coupling", "program": "dft", "known_error": "We have no test on magnets, and in our tests on 54 other crystals with direct gaps over 1.2 eV, it missed the refractive index measured below the gap by 3% on average."}, "notes": ["In a magnet one shift for all transitions is crude, and those within an ion's own shell, which colour many such crystals, are missing. r²SCAN misplaces the f levels of Gd, so the transitions from or to them are unreliable.", "The remaining notes are on the crystal's structure and ground state.", "The gap in r²SCAN is typically 20 to 30% too narrow, by our tests.", "r²SCAN can choose the wrong magnetic order, or give one to a crystal that really has none."], "caution": "Some of these results are doubtful; see the notes after them.", "structure": {"cell": {"a": 5.367}, "sites": [["Gd", "4a", 0, 0, 0], ["O", "4c", 0.25, 0.25, 0.25], ["H", "4d", 0.75, 0.75, 0.75]], "relaxed_in": "r²SCAN", "starting_structure": "a calculated one from the Open Quantum Materials Database"}, "values": {"refractive_index_at_long_wavelengths": 2.09, "electronic_permittivity": 4.37, "refractive_index_at_589_nm": 2.14, "abbe_number": 28, "onset_of_direct_absorption_at_1_per_μm_eV": 4.88, "onset_above_band_gap_eV": 0.19, "onset_of_direct_absorption_at_10_per_μm_eV": 5.01, "direct_absorption_at_589_nm_per_μm": 0, "efficiency_of_an_ideal_solar_cell_0.5_μm_thick_by_direct_absorption_percent": 0.0}, "ground_state": {"method": "r²SCAN", "program": "dft", "energy_above_hull_meV_per_atom": 0, "magnetic_order": "antiferromagnetic"}, "notes_on_the_results": {"notes": ["Every transition is moved up by 1.02 eV, which makes the least direct gap 4.88 eV, as in HSE06. The band gap in HSE06 is 4.69 eV, and without phonons nothing is absorbed between the two.", "The transition across r²SCAN's least direct gap is weak: its Kane energy 2|p|²/m is 0.35 eV, as a mean over polarisations. The first transition at that point whose mean Kane energy is 1 eV or more lies 0.51 eV higher.", "Some polarisation reaches 1 per μm at 4.88 eV, and at 4.98 eV all of them do, a spread of 0.10 eV.", "Up to 12 eV, the mean ε₂, smoothed by 0.1 eV, has peaks of 4.6 at 5.5 eV, 4.6 at 6.5 eV, 5.2 at 8.3 eV and 5.6 at 11.6 eV.", "The order of its spins splits polarisations that the given structure makes alike, so the spread of the onsets is unsure, and the birefringence may owe something to that order.", "The onsets share the error of HSE06's gap. In our tests on crystals other than halides to which it gave 4 to 6 eV, HSE06 missed 14 measured band gaps by 0.4 eV on average, nearly always too narrow, and 28 edges of absorption by as much, either way."]}, "run_times": {"this_property": ["HSE06 single point with band energies (12 atoms, 32 k-points, bands at 6 k-points, spin-polarised): 18 s on 16 vCPUs (AMD EPYC).", "r²SCAN single point with independent-particle optics (12 atoms, 256 k-points, 133 bands, k·p interpolation between the k-points, spin-polarised): 3.0 min on 4 vCPUs (AMD EPYC).", "r²SCAN single point with independent-particle optics (12 atoms, 256 k-points, 1 k-point for the optics, 69 empty bands, spin-polarised): 68 s on 4 vCPUs (AMD EPYC).", "Together these used 22 vCPU-minutes."]}}